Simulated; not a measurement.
{"formula": "SrCu2O4", "space_group": "I4_1/a", "property": "point defect", "of": {"defect": "Li on Sr's site"}, "method": {"name": "HSE06 supercell at one k-point, with the atoms held where r²SCAN left them after a search in PBEsol, and corrected for its size", "program": "VASP 6.6.1, with our DFT code for the band gap and the permittivities, and pydefect 0.10.1 for the correction"}, "notes": ["Charges from +1 to −1 were calculated, in a supercell of 70 atoms whose images lie 9.5 Å apart. There, at one mean-value k-point, away from Γ, VASP relaxed eleven defect structures with PBEsol, and then, with r²SCAN, the best at each charge that the defect held. A relaxation stops, often at its first step in the second functional, once it is predicted to gain under 4 meV more in the first or 8 meV in the second, and that gain is counted. One that runs out of steps may have up to 50 meV left. The size correction (after Kumagai and Oba) uses a static permittivity of 9.6 to 14.7 by axis.", "This Li has no valence electron left to give once the defect's charge is −1, so at +1 the further holes are on the host's atoms. Only the nearest neighbours are listed, so longer bonds may be left out.", "The remaining notes are on the crystal's structure and ground state.", "In our tests on oxides and fluorides of Cu or Ag that is beyond divalent, the gap in r²SCAN was typically 45 to 65% narrower than HSE06's, which may itself be too wide."], "caution": "Some of these results are doubtful; see the notes after them.", "values": {"host_band_gap_eV": 2.31, "stable_charges": [1, -1], "transition_levels": [{"charges": "+1/-1", "above_valence_band_eV": 0.88, "below_conduction_band_eV": 1.43}]}, "structure": {"origin_choice": 2, "cell": {"a": 5.954, "c": 9.464}, "sites": [["Sr", "4a", 0, 0.25, 0.125], ["Cu", "8d", 0, 0, 0.5], ["O", "16f", 0.1426, 0.0103, 0.3283]], "relaxed_in": "r²SCAN", "starting_structure": "a calculated one, made by putting other elements into a structure from the Materials Project or the Crystallography Open Database and relaxing it with the learned potential PET-OMat"}, "ground_state": {"method": "r²SCAN", "program": "our DFT code", "energy_above_hull_meV_per_atom": 0, "magnetic_order": "none"}, "notes_on_the_results": {"notes": ["VASP then ran HSE06 on four of the defect's structures and on the perfect cell, with the atoms held. Those are the states that were stable in r²SCAN or might become so, and the hybrid hasn't tested any other charge. The valence-band top is the perfect cell's highest level, moved by r²SCAN's step from its k-point to the true top, and the gap of 2.3 eV is HSE06's by our DFT code.", "As the Fermi level rises through the gap, the defect's charge goes from +1 to −1. (+1/−1) lies 0.88 eV above the valence-band top and 1.43 eV below the conduction-band bottom. It takes more than one electron at once (negative U), and there the charge 0 lies 0.12 eV higher.", "Counting from the valence-band top, the study from r²SCAN's energies, in the same gap, has (+1/−1) at 0.89 eV.", "At a charge of −1, it has 4 O at 2.14 to 2.33 Å, where Sr had 8 O at 2.54 to 2.60 Å (of which 4 O are now 2.75 to 3.03 Å away), and lies 0.5 Å off the site. At a charge of +1, it has 7 O at 2.06 to 2.69 Å, where Sr had 8 O at 2.54 to 2.60 Å (of which 1 O is now 2.85 Å away), and lies 0.6 Å off the site, and one O atom has moved 1.2 Å towards the defect's site, and two O have formed a bond of 1.43 Å.", "At a charge of +1, HSE06 leaves a force of 1.6 eV/Å, net of any in the perfect cell, on an atom, so that state might gain up to some tenths of an eV by relaxing."], "on_the_method": {"known_error": "Only two deep acceptors' levels were checked, which were 0.06 and 0.13 eV deeper than measured."}}, "run_times": {"this_property": ["Our DFT code, r²SCAN single point (14 atoms, 4×4×4 k-mesh): 5 s on 4 vCPUs (Intel Xeon 6975P-C).", "Our DFT code, HSE06 single point with band energies (14 atoms, 5×5×5 k-mesh, bands at 1 k-point): 53 s on 16 vCPUs (Intel Xeon).", "Our DFT code, r²SCAN single point with band energies (14 atoms, 5×5×5 k-mesh, bands at 4 k-points): 5 s on 4 vCPUs (AMD EPYC).", "Our DFT code, r²SCAN DFPT Γ-point phonons, permittivity and Born charges with their ground state (14 atoms, 128 k-points, further k-points of its own for the field's response): 48 s on 16 vCPUs (Intel Xeon).", "pydefect, finite-size charge corrections, 25 runs: 1 to 4 s each on 4 vCPUs (AMD EPYC), summing to 56 s.", "Its runs, timed or not, include those on the perfect crystal, and the semilocal search for the defect's structures."]}}